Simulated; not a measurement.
{"formula": "Cs2LiWF6", "space_group": "Pmmn", "property": "band gap", "method": {"name": "HSE06, without phonons or spin–orbit coupling", "program": "dft", "known_error": "In our one test on a magnet of a 4d or 5d metal HSE06's gap was about 2 eV wider than the measured one, and in 44 magnetic insulators of 3d metals it missed by 0.7 eV on average."}, "notes": ["Excitations within a partly filled d shell can absorb light far below this gap.", "Spin–orbit coupling, which is left out, may change this gap.", "An atomic sphere holds only a third to three quarters of a 4d or 5d ion's spin.", "The remaining notes are on the crystal's structure and ground state.", "The gap in r²SCAN+U may be too narrow, but a U on Mo or W can also open a gap in a crystal that is really a metal.", "The magnetic orders were compared without spin–orbit coupling, which is strong on W, and can change which is lowest.", "r²SCAN+U can choose the wrong magnetic order, or give one to a crystal that really has none."], "caution": "The crystal's structure or ground state is in some doubt; see the notes after the results.", "values": {"band_gap_eV": 3.72, "gap_type": "direct", "valence_top_at": "Γ", "conduction_bottom_at": "Γ", "least_direct_gap_eV": 3.72, "band_gap_with_spin_orbit_eV": null, "sizes_of_the_largest_moments_within_atomic_spheres_μB": {"W": 1.47}}, "structure": {"origin_choice": 2, "cell": {"a": 6.391, "b": 8.043, "c": 6.664}, "sites": [["Cs", "4e", 0.25, 0.5081, 0.2242], ["Li", "2a", 0.25, 0.25, 0.6494], ["W", "2b", 0.25, 0.75, 0.7202], ["F", "4e", 0.25, 0.011, 0.7225], ["F", "4f", 0.5055, 0.25, 0.4933], ["F", "4f", 0.5282, 0.25, 0.0562]], "relaxed_in": "r²SCAN+U (U = 3 eV on W)", "starting_structure": "a calculated one from the Alexandria database"}, "ground_state": {"method": "r²SCAN+U", "program": "dft", "energy_above_hull_meV_per_atom": 39, "band_gap_eV": 4.0, "band_gap_with_spin_orbit_eV": 3.91, "magnetic_order": "ferromagnetic", "kind_of_order_is_decided_in_this_method": false}, "notes_on_the_results": {"notes": ["Both edges belong to the majority spin.", "HSE06 with spin–orbit coupling isn't set up here for magnets. The change that the coupling makes in r²SCAN+U would leave a gap of 3.63 eV, but what it does to this partly filled shell there needn't hold in HSE06.", "The remaining notes are on the crystal's structure and ground state.", "The lowest calculated mixture of competing phases rests on the fitted energy of W, with which that metal's compounds are usually off by 0.1 eV for each of its atoms, and seldom by over 0.3. Alloys and other metal-rich compounds of W are left out in r²SCAN+U, and one of them might lower the mixture.", "The magnetic order is undecided, since the lowest states are too close to rank with confidence.", "The gap depends on the order: in r²SCAN+U and on the same k-points, another state, with opposed spins and no net moment, has a gap that is 0.26 eV wider."]}, "run_times": {"this_property": ["HSE06 single point with band energies (20 atoms, 3×3×3 k-mesh, bands at 8 k-points, spin-polarised): 69 s on 16 vCPUs (Intel Xeon).", "PBEsol+U single point (20 atoms, 8 k-points, spin-polarised): 8 s on 4 vCPUs (Intel Xeon).", "HSE06 single point (20 atoms, 3×3×3 k-mesh, spin-polarised): 30 s on 16 vCPUs (Intel Xeon).", "Together these used 27 vCPU-minutes."]}}